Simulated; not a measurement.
{"formula": "YOF", "space_group": "P4/nmm", "property": "band gap", "method": {"name": "HSE06, without phonons or spin–orbit coupling, but for the values that name the coupling", "program": "dft"}, "notes": ["HSE06's band edges were sought on its k-mesh, at points where the ground state's bands lie at or near their edges, and where its own levels pointed to a narrower gap. So a place that symmetry doesn't fix is usually taken from those bands, and is only rough.", "Coordinates of k are in the reciprocal axes of the conventional cell.", "The remaining notes are on the crystal's structure and ground state.", "A crystal with this formula and space group has been made, but this one began from another, predicted structure, and needn't have the same arrangement of atoms."], "structure": {"origin_choice": 2, "cell": {"a": 3.866, "c": 5.495}, "sites": [["Y", "2c", 0.25, 0.25, 0.1971], ["O", "2a", 0.75, 0.25, 0], ["F", "2c", 0.25, 0.25, 0.5988]], "relaxed_in": "r²SCAN", "starting_structure": "a guess, made by putting other elements into a known structure and scaling its cell"}, "values": {"band_gap_eV": 6.45, "gap_type": "indirect", "valence_top_at": "near k = (0.25, 0.25, 0.5)", "conduction_bottom_at": "Γ", "least_direct_gap_eV": 6.7, "least_direct_gap_at": "Γ", "band_gap_with_spin_orbit_eV": 6.45}, "measured": ["Measured on YOF (R-3m): band gap 7.2 eV (powder)."], "ground_state": {"method": "r²SCAN", "program": "dft", "energy_above_hull_meV_per_atom": 114, "band_gap_eV": 5.46, "magnetic_order": "none"}, "notes_on_the_results": {"notes": ["Spin–orbit coupling doesn't change the gap in r²SCAN on this structure, and so is taken not to change HSE06's.", "The remaining notes are on the crystal's structure and ground state.", "The crystal lies 114 meV per atom above another structure of this formula, a measured one (COD 2106385) in space group R-3m."], "on_the_method": {"known_error": "In our tests on 19 crystals other than halides to which it gave over 6 eV, HSE06 missed the measured gap, mostly an edge of absorption, by 0.65 eV on average, and was usually too narrow."}}, "run_times": {"this_property": ["HSE06 single point with band energies (6 atoms, 64 k-points, bands at 1 k-point): 5 s on 16 vCPUs (AMD EPYC).", "r²SCAN+SOC single point with band energies (6 atoms, 108 k-points, with a search for the band edges over many further k-points): 4 s on 16 vCPUs (AMD EPYC).", "Together these used 2.4 vCPU-minutes.", "Of these, the runs added for a study of the band edges with spin–orbit coupling (methods run: r²SCAN+SOC) used 64 vCPU-seconds.", "A calculation may also rest on runs that weren't added for it."]}}